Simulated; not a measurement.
{"formula": "Na3NdTb2S6", "space_group": "C2/m", "property": "band gap", "method": {"name": "HSE06, without phonons or spin–orbit coupling", "program": "our DFT code", "known_error": "In our tests on six semiconductors with 4f electrons in the core, HSE06's gap was narrower than the measured one, mostly an edge of absorption, by 0.35 eV on average and by up to 0.6."}, "notes": ["Real 4f levels can lie within the gap, and absorb light below it.", "Coordinates of k are in the reciprocal axes of the conventional cell.", "The remaining notes are on the crystal's structure and ground state.", "Nd and Tb are calculated as trivalent, with their 4f electrons held in the core, so those moments and levels are left out. Their PAW files are pslibrary's, regenerated with an added f projector that was set by agreement with VASP."], "values": {"band_gap_eV": 3.14, "gap_type": "indirect", "valence_top_at": "Γ", "conduction_bottom_at": "zone-boundary point k = (0, 1, 0)", "least_direct_gap_eV": 3.48, "least_direct_gap_at": "zone-boundary point k = (0.5, 0.5, −0.5)"}, "structure": {"cell": {"a": 6.99, "b": 12.107, "c": 7.029, "beta": 109.37}, "sites": [["Na", "2a", 0, 0, 0], ["Na", "4g", 0, 0.3335, 0], ["Nd", "2d", 0, 0.5, 0.5], ["Tb", "4h", 0, 0.1668, 0.5], ["S", "4i", 0.2363, 0, 0.7318], ["S", "8j", 0.2475, 0.3295, 0.7309]], "relaxed_in": "r²SCAN", "starting_structure": "a calculated one from the Alexandria database"}, "ground_state": {"method": "r²SCAN", "program": "our DFT code", "energy_above_hull_meV_per_atom": 3, "band_gap_eV": 2.6, "magnetic_order_without_4f_moments": "none"}, "run_times": {"this_property": ["Our DFT code, HSE06 single point with band energies (12 atoms, 36 k-points, bands at 3 k-points): 96 s on 16 vCPUs (Intel Xeon)."]}}